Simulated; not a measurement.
{"formula": "NbCrRuZn", "space_group": "F-43m", "property": "relaxed structure and formation energy", "method": {"name": "r²SCAN", "program": "dft", "known_error": "On magnetic metals in our tests, it missed measured formation enthalpies by 0.08 eV per atom and volumes by 2% on average. Its competing phases and elements may have used any of our builds. Put on one zero, their energies agreed within 0.13 meV per atom in nine of ten, but about one magnetic run in fifty ended in another state."}, "notes": ["A learned potential took the relaxation's first steps, and DFT finished it. No distortion of lower symmetry was looked for, except any that an order of spins or orbitals brings, so the crystal may be unstable against one.", "The hull is built from a list of measured and predicted phases of these elements, in the same method. Most of those were relaxed by a learned potential and then loosely by DFT, which in a few left the potential's cell as it was.", "In our tests the cohesive energies of 22 transition metals missed by 0.4 eV per atom on average, and a compound carries its elements' errors in proportion.", "The states at the Fermi level are averaged over about 0.1 eV.", "Our list of phases has no other structure of this formula, so none was compared.", "r²SCAN puts the magnetic metals Cr, Fe and Co too low in energy beside many of their compounds, so one that has been made can seem unstable, most of all where that element is among its competing phases. In our tests, the formation energies of CoSb, Co₂P, Zr₂Co, HfCo₂, FeGe, FeSi and Cr₃Si lay about 0.1 to 0.2 eV per atom above measured ones, but those of Pt's alloys with Cr or Fe (CrPt₃, FePt, FePt₃ and Fe₃Pt) lay about as far below.", "r²SCAN can give a metal moments that are too large, or that the real one lacks, and can choose the wrong order."], "values": {"formation_energy_eV_per_atom": -0.207, "energy_above_hull_meV_per_atom": 25, "cohesive_energy_eV_per_atom": 4.63, "band_gap_eV": 0.0, "states_at_fermi_level_per_eV_per_atom": 0.05, "unenhanced_sommerfeld_coefficient_mJ_per_K2_per_mol_of_atoms": 0.12, "density_g_per_cm3": 8.85, "volume_Å3_per_atom": 14.6, "magnetic_order": "ferromagnetic", "kind_of_order_is_decided_in_this_method": true, "net_moment_μB_per_formula_unit": 2.99, "dimensions_of_bonding": 3, "is_polar": false, "nearest_neighbours_Å": {"Cr–Zn": 2.67, "Nb–Cr": 2.67, "Nb–Ru": 2.67}, "neighbours": {"Nb": "4 Cr at 2.67 Å, 4 Ru at 2.67 Å and 6 Zn at 3.08 Å", "Cr": "4 Nb at 2.67 Å, 4 Zn at 2.67 Å and 6 Ru at 3.08 Å", "Ru": "4 Nb at 2.67 Å, 4 Zn at 2.67 Å and 6 Cr at 3.08 Å", "Zn": "4 Cr at 2.67 Å, 4 Ru at 2.67 Å and 6 Nb at 3.08 Å"}, "lowest_mixture_of_other_formulas": [{"formula": "Nb2Ru3Zn", "space_group": "Cmmm", "share_of_atoms": 0.5, "formation_energy_eV_per_atom": -0.348, "structure_is_from": "Alexandria"}, {"formula": "NbZn2", "space_group": "P6_3/mmc", "share_of_atoms": 0.25, "formation_energy_eV_per_atom": -0.232, "structure_is_from": "the Materials Project"}, {"formula": "Cr", "share_of_atoms": 0.25}], "energy_above_that_mixture_meV_per_atom": 25}, "structure": {"cell": {"a": 6.159}, "sites": [["Nb", "4a", 0, 0, 0], ["Cr", "4c", 0.25, 0.25, 0.25], ["Ru", "4d", 0.75, 0.75, 0.75], ["Zn", "4b", 0.5, 0.5, 0.5]], "relaxed_in": "r²SCAN", "before_relaxation": {"source": "a calculated one from the Open Quantum Materials Database", "space_group": "F-43m", "cell": {"a": 6.185}, "sites": [["Nb", "4a", 0, 0, 0], ["Cr", "4c", 0.25, 0.25, 0.25], ["Ru", "4d", 0.75, 0.75, 0.75], ["Zn", "4b", 0.5, 0.5, 0.5]]}}, "notes_on_the_results": {"notes": ["The formation energy is relative to bcc Nb, antiferromagnetic bcc Cr, hcp Ru and hcp Zn.", "It has no gap, as the valence and conduction bands overlap, by at least 0.21 eV."]}, "run_times": {"relaxation_and_ground_state": ["The learned potential PET-OMat, first guess at the structure, which DFT may not use (4 atoms): 10 s on 4 vCPUs (Intel Xeon).", "r²SCAN single point, 2 runs (4 atoms, spin-polarised): 11 s (6×6×6 k-mesh) and 15 s (8×8×8 k-mesh, light settings) on 4 vCPUs (Intel Xeon).", "r²SCAN relaxation (4 atoms, 9×9×9 k-mesh, spin-polarised, 4 steps): 20 s on 4 vCPUs (Intel Xeon).", "r²SCAN relaxation, 3 runs (spin-polarised): from 8 s (8 atoms, 196 k-points, 5 steps) to 13 s (4 atoms, 15×15×15 k-mesh, 4 steps) on 16 vCPUs, summing to 32 s.", "r²SCAN single point, 6 runs (spin-polarised): from 7 s (4 atoms, 8×8×8 k-mesh, light settings) to 51 s (16 atoms, 128 k-points, light settings) on 4 vCPUs (Intel Xeon), summing to 2.5 min.", "r²SCAN single point (16 atoms, 196 k-points, spin-polarised): 15 s on 16 vCPUs (AMD EPYC).", "r²SCAN single point with band energies, 5 runs (4 atoms, 15×15×15 k-mesh, spin-polarised): from 18 s to 26 s (both of those: bands at 10 k-points) on 4 vCPUs, summing to 1.8 min.", "r²SCAN single point with band energies (4 atoms, 15×15×15 k-mesh, bands at 377 k-points, spin-polarised): 11 s on 16 vCPUs (Intel Xeon).", "Together these used 36 vCPU-minutes."]}}